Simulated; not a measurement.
{"formula": "Fe5(TeO3)6Cl2", "space_group": "P1", "property": "Bader charges", "method": {"name": "r²SCAN+U+rVV10 (U = 2.5 eV on Fe), with Bader's analysis of the density", "program": "our DFT code", "known_error": "In our tests on over 100 crystals, our DFT code's and VASP's mean charges of an element differed by 0.01 e in the median, and by about 0.3 e at most, in perchlorates, where our DFT code's match a calculation with all the electrons."}, "notes": ["Sites are numbered by element in the order of the structure's list, and are given only where an element's atoms differ by 0.05 e or more.", "A Bader charge is not an oxidation state: in a salt it's usually smaller, and in an alloy it also counts how the atoms share the space.", "Our own script averages the atoms' charges, and gives any maximum of the density on a bond between two like atoms of a non-metal or metalloid to those atoms.", "The values leave out spin–orbit coupling.", "The remaining notes are on the crystal's structure and ground state.", "In our tests on oxides, the gap in r²SCAN with a U missed measured ones by 0.5 eV on average, and was about as often too wide as too narrow.", "r²SCAN+U+rVV10 can choose the wrong magnetic order, or give one to a crystal that really has none.", "With a U, an order of the d orbitals can distort a crystal far more than it really does."], "values": {"mean_charges_e": {"Fe": 1.89, "Te": 2.39, "Cl": -0.7, "O": -1.24}, "charges_of_unlike_sites_e": {"Fe1": 1.6, "Fe2": 1.98, "Fe3": 1.96, "Fe4": 1.99, "Fe5": 1.93, "Te1": 2.32, "Te2": 2.39, "Te3": 2.45, "Te4": 2.46, "Te5": 2.39, "Te6": 2.33, "O1": -1.26, "O2": -1.21, "O3": -1.26, "O4": -1.24, "O5": -1.24, "O6": -1.23, "O7": -1.26, "O8": -1.23, "O9": -1.26, "O10": -1.26, "O11": -1.23, "O12": -1.27, "O13": -1.22, "O14": -1.23, "O15": -1.24, "O16": -1.26, "O17": -1.22, "O18": -1.25}, "mean_basin_volumes_Å3": {"Fe": 8.0, "Te": 16.9, "Cl": 25.4, "O": 13.4}}, "structure": {"cell": {"a": 4.889, "b": 9.255, "c": 10.249, "alpha": 75.31, "beta": 89.42, "gamma": 75.11}, "sites": [["Fe", "1a", 0, 0, 0], ["Fe", "1a", 0.0467, 0.8217, 0.5942], ["Fe", "1a", 0.232, 0.4943, 0.7542], ["Fe", "1a", 0.5211, 0.907, 0.292], ["Fe", "1a", 0.8241, 0.3197, 0.8476], ["Te", "1a", 0.1259, 0.6714, 0.1814], ["Te", "1a", 0.3488, 0.2607, 0.1015], ["Te", "1a", 0.4468, 0.1081, 0.7219], ["Te", "1a", 0.6036, 0.7175, 0.8702], ["Te", "1a", 0.6976, 0.563, 0.4963], ["Te", "1a", 0.918, 0.1413, 0.4082], ["Cl", "1a", 0.2627, 0.3536, 0.4282], ["Cl", "1a", 0.7704, 0.4596, 0.1692], ["O", "1a", 0.0694, 0.2067, 0.0128], ["O", "1a", 0.1067, 0.0288, 0.5782], ["O", "1a", 0.162, 0.2936, 0.7399], ["O", "1a", 0.2141, 0.0889, 0.2966], ["O", "1a", 0.266, 0.8493, 0.1711], ["O", "1a", 0.3151, 0.9698, 0.8602], ["O", "1a", 0.3181, 0.6957, 0.7477], ["O", "1a", 0.4159, 0.7573, 0.4664], ["O", "1a", 0.4578, 0.38, 0.9321], ["O", "1a", 0.5909, 0.4442, 0.6639], ["O", "1a", 0.628, 0.0656, 0.1301], ["O", "1a", 0.7255, 0.1318, 0.8373], ["O", "1a", 0.7439, 0.8494, 0.7279], ["O", "1a", 0.7914, 0.9563, 0.4249], ["O", "1a", 0.8332, 0.7274, 0.2957], ["O", "1a", 0.8854, 0.5308, 0.8523], ["O", "1a", 0.9415, 0.7799, 0.0112], ["O", "1a", 0.9816, 0.621, 0.5826]], "relaxed_in": "r²SCAN+U+rVV10 (U = 2.5 eV on Fe)", "starting_structure": "a calculated one from the Materials Project"}, "ground_state": {"method": "r²SCAN+U+rVV10", "program": "our DFT code", "energy_above_hull_meV_per_atom": 6, "magnetic_order": "ferrimagnetic"}, "notes_on_the_results": {"notes": ["The remaining notes are on the crystal's structure and ground state.", "The crystal's relaxation began in space group P-1 with 31 atoms in the primitive cell, and didn't keep that symmetry."]}, "run_times": {"this_property": ["Our DFT code, r²SCAN+U+rVV10 single point with Bader charges (31 atoms, 96 k-points, spin-polarised): 3.7 min on 16 vCPUs (AMD EPYC)."]}}